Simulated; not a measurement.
{"property": "adsorption energy", "adsorbate": "SiMe3(NMe2)", "adsorbate_name": "(dimethylamino)trimethylsilane", "adsorbate_formula": "C5H15NSi", "surface": "α-quartz SiO₂(10-10) with 7.6 vicinal silanols per nm²", "series": ["Adsorption of SiMe3(NMe2) on hydroxylated SiO₂, changing its form and face"], "definition": "The energy of the slab with one adsorbate, less those of the relaxed clean slab and the free adsorbate, so that a negative one means binding. It has no zero-point, thermal or spin–orbit term.", "method": "Plane-wave PAW DFT, with a dipole correction and Gaussian smearing of 0.01 eV, extrapolated to none. r²SCAN+rVV10 relaxed the slabs at a cutoff of 570 eV with the Γ point. rev-vdW-DF2, RPBE-D3, HSE06-D3 and ωB97M-V are self-consistent single points on those structures, at 510 eV (570 for ωB97M-V). D3 is the dftd3 library's, with zero damping for RPBE and Becke–Johnson damping for HSE06. The free adsorbate is in a box, at Γ, relaxed from a conformer that the learned potential OrbMol chose. The DFT code's cutoffs are the middle of a smooth edge, and its single points have its search for lower electronic states. The slab's runs have no spin, and that with the adsorbate was tested for a magnetic state.", "slab": "The slab was cut from the bulk crystal, with six planes of Si. Its lowest layers are held at the bulk's places, and their cut bonds are capped with OH. Its top was annealed with the learned potential PET-MAD-S 1.6, and r²SCAN+rVV10 then chose among several forms. Its cell has 30 Si, 70 O and 20 H, and one adsorbate on one side, which is 0.76 per nm².", "search": "The learned potential PET-MAD with D3 and another learned potential proposed poses from 240 starts and 48 further moves. DFT took a few steps in 12 trials, and went on to relax 4. The search was for the whole molecule, and didn't look for its reactions, whose products may lie much lower. Starts were put in contact, so a barrier may lie between the gas and a structure here.", "known_errors": "Against 14 measured energies of small molecules on hydroxylated silica, r²SCAN+rVV10 failed our check. It missed them by 0.51 eV on average (95% of their mean), mostly binding too strongly, and changes between like cases by 0.30 eV (326%). The other methods' errors in the energies were 83% in rev-vdW-DF2, 78% in RPBE-D3, 101% in HSE06-D3 and 93% in ωB97M-V. All but one of those cases set a powder against the best site of a small patch of glass, which has deep hollows and strained Si. They leave out additions across a Si–O bond, by a rule made after the first results. On quartz, the one crystal, r²SCAN+rVV10's error was 5%. None of those adsorbates had Si. In 76 adsorptions of molecules on silicon and, less often, its oxide and nitride, mostly weak ones, the mean differences from our values corrected to CCSD(T) were 8% (0.05 eV) for r²SCAN+rVV10, 10% for rev-vdW-DF2, 12% for ωB97M-V, 15% for RPBE-D3 and 17% for HSE06-D3. In 70 random cases, two searches that were at least as thorough as this one differed by over 0.05 eV in five (by up to 1.2 eV, or about 50%), and in a sixth only one of them found a minimum with the molecule whole. So a lower structure is missed in a few per cent or more. In 25 cases, 1.3 to 2 times the area moved the energy by 0.02 eV on average (1%), and 0.19 at most. In 27 cases on nine crystalline faces, a slab half as thick again moved it by 0.01 eV on average (1%) and 0.08 at most, but on rutile TiO₂(110) the thickness moved it by up to 0.3 eV (12%).", "adsorption_energy_eV": {"r²SCAN+rVV10": -0.95, "rev-vdW-DF2": -0.87, "RPBE-D3": -0.87, "HSE06-D3": -0.93, "ωB97M-V": -0.87}, "agreement": "The 5 functionals agree on the sign. They span 0.08 eV, or 8% of r²SCAN+rVV10's value.", "lower_product_from_another_start": {"about": "So in r²SCAN+rVV10 the whole adsorbate is at best metastable. The barrier to this wasn't calculated and may be high, and other products may lie lower.", "binding": "It has become C5H16NSi (with H from the slab, with no bond to the surface). Within the slab 1 O–H bond opened.", "energy_from_the_same_zero_eV": {"r²SCAN+rVV10": -1.04, "rev-vdW-DF2": -0.97, "RPBE-D3": -0.97, "HSE06-D3": -1.0, "ωB97M-V": -0.96}}, "log10_of_the_desorption_rate_per_s": {"about": "Only an estimate, which takes the binding energy for the barrier. Its prefactor of 1e16 per second is assumed, and could be off by two or three powers of ten. Each 0.1 eV of error in the energy is about another, and r²SCAN+rVV10 mostly binds too strongly, so the true rate is probably higher, and may lie outside the range. A reaction may come first.", "150 °C": {"r²SCAN+rVV10": 5, "range_over_the_functionals": [5, 6]}, "300 °C": {"r²SCAN+rVV10": 8, "range_over_the_functionals": [8, 8]}}, "in_r²SCAN+rVV10": {"geometry": {"about": "A bond here is a distance within 0.4 Å of the sum of two covalent radii, or 0.3 Å with H.", "binding": "No atom of it is within bonding distance of the surface. It accepts 1 hydrogen bond.", "hydrogen_bonds_ang": [{"surface O–H···N": 1.45}], "height_of_its_lowest_N_over_the_outermost_O_ang": 2.3, "its_most_changed_bonds_free_and_adsorbed_ang": {"Si–N": [[1.735, 1.792]], "C–N": [[1.449, 1.472], [1.449, 1.471]], "C–H": [[1.102, 1.089], [1.102, 1.09], [1.09, 1.097], [1.09, 1.096]]}, "largest_move_in_the_slab_but_for_H_ang": {"O": 0.35}, "shortest_distance_to_its_periodic_images_ang": 5.62}, "parts_of_the_energy_eV": {"straining_the_slab": 0.6, "straining_the_adsorbate": 0.09, "between_its_periodic_images_without_the_slab": 0.0, "joining_the_two_in_those_shapes": -1.64}, "rVV10's_term_within_the_whole_eV": -0.39, "bader_charges_e": {"net_on_the_adsorbate's_atoms": 0.15, "at_its_closest_bonds_before_and_after": {"surface H (which had bonds to 1 O)": [0.64, 0.6], "adsorbate N (which had bonds to 2 C and 1 Si)": [-1.51, -1.45]}}, "dipole_of_the_free_adsorbate_debye": 0.21, "shift_of_the_vacuum_level_on_adsorption_eV": -0.86, "structure": {"about": "In Å, from the slab's nearest atom, with z along the outward normal.", "cell_ang": [[11.121, 0.0, 0.0], [0.937, 11.766, 0.0], [0.0, 0.0, 30.0]], "adsorbate": ["Si -1.33 0.00 2.21", "C -2.51 1.30 1.59", "H -2.41 1.43 0.52", "H -3.54 1.00 1.79", "H -2.34 2.27 2.07", "C -1.83 -1.73 1.72", "H -2.86 -1.92 2.03", "H -1.19 -2.49 2.18", "H -1.80 -1.85 0.63", "C -1.11 0.12 4.06", "H -0.42 -0.64 4.44", "H -2.07 -0.02 4.56", "H -0.73 1.10 4.36", "C 1.33 -0.56 1.76", "N 0.23 0.34 1.40", "C 0.67 1.74 1.47", "H 1.68 -0.38 2.78", "H 2.18 -0.39 1.08", "H 1.02 -1.60 1.67", "H 0.92 2.03 2.50", "H -0.10 2.41 1.10", "H 1.56 1.87 0.86"], "nearest_atoms_of_the_slab": ["H 0.00 0.00 0.00", "H 3.02 2.73 -0.78", "H -4.09 0.36 -0.81", "O 3.42 1.83 -0.75", "O -0.10 -0.38 -1.02", "H 0.45 -1.89 -0.86", "O -0.75 4.21 -0.74", "O -2.57 -2.60 -1.82", "O -3.76 -0.56 -0.74", "O 0.84 -2.80 -0.78", "O -4.59 1.99 -1.11", "H 1.38 4.35 -0.80", "O 0.15 2.11 -1.88", "O -2.36 2.66 -2.33", "H 3.06 -2.71 -0.84", "O 2.33 4.31 -1.03", "Si -3.61 -1.40 -2.10", "Si -0.90 3.31 -2.08", "H -1.20 5.08 -0.74", "H -5.52 2.11 -0.87", "Si -3.95 2.93 -2.29", "Si 0.35 0.55 -2.26", "Si 3.37 0.98 -2.13", "O 4.00 -2.76 -1.07", "Si -2.35 -4.15 -2.21", "O 4.38 -0.26 -1.89", "O 1.94 0.38 -2.56", "O -2.88 -5.13 -1.01"]}}, "orbital_levels_from_the_vacuum_eV": {"about": "A thin slab's edges differ from a thick crystal's, and may be those of either face. An empty level within 1.2 eV of the vacuum is left out.", "r²SCAN+rVV10": {"clean_slab_over_the_whole_zone": {"highest_filled": -8.49, "lowest_empty": -2.05}, "free_adsorbate": {"highest_filled": -4.97}, "with_the_adsorbate_on_the_mesh": {"highest_filled": -6.16, "lowest_empty": -1.2, "shares_of_those_on_the_adsorbate": [0.75, 0.03]}}, "HSE06": {"clean_slab_over_the_whole_zone": {"highest_filled": -9.4, "lowest_empty": -1.85}, "free_adsorbate": {"highest_filled": -5.67}, "with_the_adsorbate_on_the_mesh": {"highest_filled": -6.85, "shares_of_those_on_the_adsorbate": [0.76]}}}, "runs_below": "They are those on the slab with its adsorbate, and any that ran out of memory. The references' had like inputs, and are left out with their warnings. The first steps were stopped after six on purpose, which the DFT code can call a failure.", "run_times": ["relaxations with a learned potential, and not DFT (142 atoms): 28 s on one shared H100.", "search for poses with the learned potential PET-MAD-S 1.6.0 and D3 (142 atoms): 2,466 s on 16 vCPUs (AMD EPYC).", "r²SCAN+rVV10 first steps from several poses in the DFT code, 4 runs (142 atoms): 206 to 664 s each on 8 vCPUs (AMD EPYC, Intel Xeon).", "r²SCAN+rVV10 relaxation, 4 runs (142 atoms): 198 to 793 s each on 8 vCPUs (AMD EPYC, Intel Xeon).", "r²SCAN+rVV10 single point, 2 runs (142 atoms): 147 s each on 8 vCPUs (AMD EPYC, Intel Xeon).", "rev-vdW-DF2 and RPBE single points, 2 runs (142 atoms): 31 to 78 s each on 8 vCPUs (AMD EPYC, Intel Xeon).", "HSE06 single point, 2 runs (142 atoms): 350 to 495 s each on 8 vCPUs (Intel Xeon).", "ωB97M-V single point, 2 runs (142 atoms): 607 to 639 s each on 8 vCPUs (AMD EPYC)."]}